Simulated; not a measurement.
{"material": "amorphous Sc₀.₇Al₀.₃O₁.₅ on Si", "family": "amorphous insulators on silicon, germanium and other cubic channels", "design": {"channel": "Si", "host": "Sc", "guest": "Al", "share": 0.3, "nitrogen": 0}, "what": "one periodic stack of amorphous Sc₀.₇Al₀.₃O₁.₅ and Si(001), with two interfaces", "formula": "Al15Sc35O91Si88", "method": "A stack is periodic, with two abrupt interfaces on Si(001), and has no native oxide, interlayer, hydrogen or fixed charge. The insulator has just enough extra anions to take the electrons of the faces' cut bonds. The insulator was melted and quenched between the faces by the learned potential PET-MAD, with every mass set to 25 u, under restraints that keep the channel whole, its back bonds free of anions, the anions apart and the film unpolarised. Then r²SCAN relaxed it for up to about eight steps at one k-point, with the channel's inner planes held, and lined up the two sides by the potentials at their atoms. The insulator's edges are medians over 6 cells of the glass alone, which PET-MAD quenched and r²SCAN relaxed. They are from PBE0 with 1/ε∞ of exact exchange, in one snapshot of PET-MAD's zero-point and 300 K vibrations. The channel's edges are HSE06's at r²SCAN's lattice, with the valence edge raised as spin–orbit coupling raises r²SCAN's. The code is our DFT code, but for the channel's lattice and spin–orbit shift and the glass's ε∞, which are VASP's.", "check_against_measurements": {"summary": "This method failed its check, against internal photoemission from one group on 12 channels and photoemission from seven groups on silicon. Between channels, a change in the insulator's conduction edge over the channel's valence edge was 0.68 eV off (root mean square), where 0.5 was allowed and predicting no change gives 0.70. A change of insulator was 0.69 eV off for electrons, against 0.64, and 0.87 for holes, against 0.92. Without silica, both were about twice as far off as predicting no change. Against internal photoemission, the conduction edges of insulators other than silica lay 0.5 eV too low on silicon, on average, and 0.5 eV too high on germanium. Barriers for holes were 0.7 eV too high on average, and Al₂O₃'s and HfO₂'s on silicon 0.9 to 2.3 eV too high. Nine of the alloy channels weren't compared, SiGe among them. The channel's gap, which the barrier for electrons subtracts, is unchecked, as are the density, the permittivity and the bonds.", "properties": {}}, "caveats": ["The potential feels no long-range field, and it sets where the ions near the interface end up, and so the interface's dipole. Melting eight pairs again in r²SCAN moved their mean barriers by up to 0.7 eV, and the standard errors leave that out.", "A stack has a gap if r²SCAN gives it over 0.3 eV at its one k-point. The others are averaged in, and the mean is unsound if they are the majority.", "By our own rule, a cell is partly crystallised if its cations' strongest Bragg peak is over half a perfect crystal's. Glassy ones have 0.15 to 0.4 of it, and some lie between.", "The hybrid's gaps of these glasses can miss those of real films by about 2 eV either way. Silica's is 9.9 eV against a measured 8.9 (Afanas'ev and Stesmans, 2000)."], "against_photoemission": "This very pair wasn't compared. In the check's Sc₂O₃ on Si, the insulator's conduction edge over the channel's valence edge is 0.33 eV below one group's measured value, and the barrier for holes is 0.51 eV above what follows from that group's gap of the insulator. This design may miss by another amount.", "this_stack": {"electron_barrier_ev": 1.121, "hole_barrier_ev": 4.061, "r2scan_gap_at_one_k_point_ev": 1.054}, "mean_of_all_stacks": {"electron_barrier_ev": 1.591, "hole_barrier_ev": 3.589, "percent_with_a_gap": 90.0}, "partly_crystallised": false, "strongest_bragg_peak_of_the_cations": 0.327, "mean_atom_of_the_channel_faces": {"bonds_to_insulator_anions": 2.0, "bonds_to_insulator_cations": 0.0, "bonds_along_the_face": 0.0, "share_with_under_four_bonds": 0.0}, "largest_force_left_ev_angstrom": 0.06, "quench_ps": 13.8, "structure_from_learned_potential": {"lattice_angstrom": [[10.88, 0.0, 0.0], [0.0, 10.88, 0.0], [0.0, 0.0, 30.868]], "sites_fractional": [["Si", 0.0084, 0.0197, 0.4401], ["Si", 0.2291, 0.2209, 0.4451], ["Si", 0.9798, 0.4854, 0.4339], ["Si", 0.2846, 0.7775, 0.4431], ["Si", 0.4905, 0.9858, 0.4397], ["Si", 0.7774, 0.2742, 0.4411], ["Si", 0.5072, 0.5278, 0.4356], ["Si", 0.7285, 0.7174, 0.4455], ["Si", 0.1333, 0.3735, 0.3986], ["Si", 0.3744, 0.1242, 0.3978], ["Si", 0.1234, 0.8717, 0.401], ["Si", 0.3773, 0.6399, 0.3922], ["Si", 0.6222, 0.3748, 0.3993], ["Si", 0.8726, 0.1273, 0.3955], ["Si", 0.6312, 0.8703, 0.3993], ["Si", 0.8647, 0.6232, 0.3944], ["Si", 0.0035, 0.2526, 0.3528], ["Si", 0.2476, 0.9976, 0.354], ["Si", 0.9995, 0.7494, 0.3542], ["Si", 0.2514, 0.5021, 0.3532], ["Si", 0.4991, 0.2495, 0.354], ["Si", 0.7487, 0.9988, 0.3535], ["Si", 0.5072, 0.7581, 0.3507], ["Si", 0.7442, 0.4959, 0.3517], ["Si", 0.125, 0.125, 0.3084], ["Si", 0.375, 0.375, 0.3084], ["Si", 0.125, 0.625, 0.3084], ["Si", 0.375, 0.875, 0.3084], ["Si", 0.625, 0.125, 0.3084], ["Si", 0.875, 0.375, 0.3084], ["Si", 0.625, 0.625, 0.3084], ["Si", 0.875, 0.875, 0.3084], ["Si", 0.0, 0.0, 0.2643], ["Si", 0.25, 0.25, 0.2643], ["Si", 0.0, 0.5, 0.2643], ["Si", 0.25, 0.75, 0.2643], ["Si", 0.5, 0.0, 0.2643], ["Si", 0.75, 0.25, 0.2643], ["Si", 0.5, 0.5, 0.2643], ["Si", 0.75, 0.75, 0.2643], ["Si", 0.125, 0.375, 0.2203], ["Si", 0.375, 0.125, 0.2203], ["Si", 0.125, 0.875, 0.2203], ["Si", 0.375, 0.625, 0.2203], ["Si", 0.625, 0.375, 0.2203], ["Si", 0.875, 0.125, 0.2203], ["Si", 0.625, 0.875, 0.2203], ["Si", 0.875, 0.625, 0.2203], ["Si", 0.0, 0.25, 0.1762], ["Si", 0.25, 0.0, 0.1762], ["Si", 0.0, 0.75, 0.1762], ["Si", 0.25, 0.5, 0.1762], ["Si", 0.5, 0.25, 0.1762], ["Si", 0.75, 0.0, 0.1762], ["Si", 0.5, 0.75, 0.1762], ["Si", 0.75, 0.5, 0.1762], ["Si", 0.125, 0.125, 0.1322], ["Si", 0.375, 0.375, 0.1322], ["Si", 0.125, 0.625, 0.1322], ["Si", 0.375, 0.875, 0.1322], ["Si", 0.625, 0.125, 0.1322], ["Si", 0.875, 0.375, 0.1322], ["Si", 0.625, 0.625, 0.1322], ["Si", 0.875, 0.875, 0.1322], ["Si", 0.995, 0.0023, 0.0869], ["Si", 0.253, 0.2512, 0.0886], ["Si", 0.9989, 0.4973, 0.0873], ["Si", 0.2557, 0.751, 0.0875], ["Si", 0.5074, 0.99, 0.088], ["Si", 0.7547, 0.2494, 0.0844], ["Si", 0.5004, 0.5001, 0.0843], ["Si", 0.7522, 0.7498, 0.0858], ["Si", 0.1322, 0.3789, 0.0436], ["Si", 0.3768, 0.1147, 0.0485], ["Si", 0.1275, 0.8791, 0.0465], ["Si", 0.3818, 0.6367, 0.0386], ["Si", 0.6314, 0.3753, 0.0386], ["Si", 0.8809, 0.125, 0.0362], ["Si", 0.6337, 0.8755, 0.038], ["Si", 0.8745, 0.6197, 0.0417], ["Si", 0.0364, 0.2361, 0.9966], ["Si", 0.2331, 0.0198, 0.0015], ["Si", 0.0254, 0.733, 0.0046], ["Si", 0.2305, 0.5309, 0.9988], ["Si", 0.5208, 0.2127, 0.0054], ["Si", 0.7396, 0.0141, 0.9886], ["Si", 0.5278, 0.74, 0.9891], ["Si", 0.7331, 0.5243, 0.9905], ["O", 0.1517, 0.8243, 0.6225], ["Sc", 0.6032, 0.7941, 0.6608], ["Sc", 0.6517, 0.6192, 0.7452], ["Sc", 0.3905, 0.481, 0.7559], ["O", 0.0067, 0.6975, 0.6968], ["O", 0.305, 0.72, 0.7053], ["O", 0.4494, 0.3123, 0.8812], ["O", 0.7273, 0.6799, 0.6881], ["Sc", 0.6447, 0.2821, 0.759], ["Sc", 0.0416, 0.6583, 0.6341], ["O", 0.886, 0.3757, 0.4516], ["O", 0.789, 0.9948, 0.7433], ["O", 0.4633, 0.6698, 0.7763], ["O", 0.0234, 0.5649, 0.4748], ["O", 0.9695, 0.8067, 0.9648], ["Al", 0.5249, 0.4964, 0.655], ["O", 0.0551, 0.9856, 0.8078], ["O", 0.0019, 0.6893, 0.5563], ["O", 0.147, 0.1361, 0.9828], ["O", 0.2078, 0.5897, 0.6266], ["O", 0.2557, 0.8575, 0.7698], ["O", 0.4377, 0.2452, 0.9625], ["O", 0.7499, 0.934, 0.6598], ["O", 0.9646, 0.4362, 0.7296], ["Sc", 0.1488, 0.9899, 0.6552], ["O", 0.95, 0.1791, 0.5534], ["Sc", 0.3679, 0.8973, 0.9075], ["O", 0.8397, 0.3965, 0.8628], ["O", 0.566, 0.5592, 0.8583], ["Al", 0.9783, 0.6693, 0.8485], ["O", 0.5446, 0.8655, 0.7315], ["O", 0.2313, 0.9953, 0.8708], ["Al", 0.8943, 0.835, 0.9184], ["O", 0.7617, 0.9715, 0.835], ["Sc", 0.8944, 0.1086, 0.6967], ["O", 0.7802, 0.2413, 0.7993], ["Al", 0.4798, 0.4262, 0.844], ["O", 0.7034, 0.1892, 0.8919], ["O", 0.6142, 0.856, 0.5944], ["O", 0.7813, 0.9555, 0.9404], ["O", 0.0238, 0.9424, 0.7066], ["O", 0.352, 0.5147, 0.8273], ["O", 0.0546, 0.5454, 0.8759], ["O", 0.5647, 0.0485, 0.4793], ["O", 0.1886, 0.5068, 0.5363], ["O", 0.7738, 0.7434, 0.8977], ["Sc", 0.1468, 0.6872, 0.7413], ["Sc", 0.8598, 0.8186, 0.7123], ["O", 0.4142, 0.3917, 0.6352], ["O", 0.9467, 0.9852, 0.4859], ["O", 0.9969, 0.3049, 0.9527], ["Sc", 0.8393, 0.4548, 0.6854], ["O", 0.8486, 0.5984, 0.826], ["O", 0.5042, 0.7964, 0.9409], ["O", 0.9077, 0.5304, 0.629], ["O", 0.9561, 0.1736, 0.8551], ["Al", 0.8474, 0.2951, 0.5364], ["Sc", 0.7419, 0.5646, 0.8834], ["Al", 0.0332, 0.543, 0.5297], ["O", 0.7353, 0.6365, 0.5686], ["O", 0.5019, 0.6477, 0.6312], ["O", 0.33, 0.7617, 0.8594], ["O", 0.3377, 0.3146, 0.7244], ["Sc", 0.546, 0.1713, 0.9125], ["Sc", 0.308, 0.2426, 0.6597], ["O", 0.689, 0.0966, 0.5849], ["Sc", 0.5962, 0.0485, 0.7044], ["Sc", 0.8813, 0.4354, 0.794], ["Al", 0.9721, 0.021, 0.5402], ["Al", 0.3162, 0.5636, 0.5075], ["Al", 0.8076, 0.2411, 0.8572], ["O", 0.7903, 0.7549, 0.4912], ["O", 0.0005, 0.1641, 0.7449], ["O", 0.4403, 0.8843, 0.6566], ["Al", 0.7864, 0.4896, 0.5908], ["O", 0.2698, 0.0816, 0.7063], ["O", 0.7346, 0.4539, 0.7463], ["O", 0.2807, 0.0782, 0.6187], ["O", 0.2948, 0.9518, 0.9614], ["O", 0.8661, 0.2833, 0.6516], ["O", 0.5728, 0.8054, 0.8362], ["Al", 0.8449, 0.7444, 0.5443], ["O", 0.3837, 0.8868, 0.456], ["O", 0.439, 0.1252, 0.555], ["O", 0.5143, 0.5264, 0.7098], ["O", 0.9178, 0.4402, 0.5479], ["O", 0.1159, 0.1221, 0.4472], ["O", 0.6125, 0.6217, 0.4571], ["Al", 0.7439, 0.9527, 0.6016], ["Sc", 0.8899, 0.0676, 0.8004], ["Sc", 0.2559, 0.1521, 0.5522], ["O", 0.2781, 0.4753, 0.9532], ["O", 0.7082, 0.1983, 0.7013], ["O", 0.2062, 0.5156, 0.7541], ["Sc", 0.1918, 0.8179, 0.5553], ["O", 0.404, 0.4832, 0.4701], ["O", 0.0044, 0.0852, 0.6381], ["Sc", 0.1395, 0.0203, 0.7524], ["O", 0.1341, 0.9897, 0.5467], ["O", 0.6749, 0.4448, 0.641], ["O", 0.0024, 0.8113, 0.8744], ["O", 0.5115, 0.1327, 0.7532], ["Sc", 0.0082, 0.3722, 0.8943], ["O", 0.6227, 0.1165, 0.9786], ["O", 0.518, 0.3772, 0.7913], ["O", 0.7488, 0.2382, 0.4929], ["O", 0.7738, 0.7541, 0.7643], ["O", 0.238, 0.1592, 0.788], ["O", 0.7243, 0.3375, 0.5718], ["O", 0.2583, 0.7137, 0.4916], ["Sc", 0.655, 0.8943, 0.8863], ["Sc", 0.2892, 0.4609, 0.5917], ["Sc", 0.6717, 0.8852, 0.7881], ["O", 0.1245, 0.6318, 0.986], ["Sc", 0.4541, 0.0107, 0.6092], ["O", 0.5068, 0.0068, 0.8914], ["Al", 0.3961, 0.7963, 0.7456], ["O", 0.0932, 0.6832, 0.8059], ["O", 0.4167, 0.5613, 0.5527], ["O", 0.2684, 0.2381, 0.4948], ["Sc", 0.1117, 0.3362, 0.74], ["Sc", 0.1724, 0.8509, 0.837], ["O", 0.1773, 0.2988, 0.8804], ["O", 0.1347, 0.2953, 0.6728], ["Sc", 0.0298, 0.2581, 0.6208], ["O", 0.0561, 0.3778, 0.8046], ["Al", 0.3536, 0.169, 0.7489], ["Sc", 0.1694, 0.5088, 0.8251], ["Sc", 0.3244, 0.7425, 0.6409], ["Sc", 0.3086, 0.3242, 0.9246], ["Sc", 0.1445, 0.1396, 0.8463], ["Al", 0.4597, 0.6815, 0.8366], ["O", 0.3649, 0.808, 0.5746], ["O", 0.7795, 0.4921, 0.9423], ["O", 0.5227, 0.1367, 0.6515], ["O", 0.8649, 0.9037, 0.5662], ["Sc", 0.6832, 0.2479, 0.6325], ["O", 0.6225, 0.6244, 0.9828], ["Sc", 0.6004, 0.1511, 0.5287], ["Sc", 0.5314, 0.6969, 0.5688], ["O", 0.205, 0.2944, 0.5903]]}, "structure_after_r2scan": {"lattice_angstrom": [[10.88, 0.0, 0.0], [0.0, 10.88, 0.0], [0.0, 0.0, 30.868]], "sites_fractional": [["Si", 0.0081, 0.0211, 0.4402], ["Si", 0.2258, 0.2216, 0.4462], ["Si", 0.9752, 0.4826, 0.4353], ["Si", 0.2813, 0.7777, 0.4441], ["Si", 0.4875, 0.9823, 0.4411], ["Si", 0.7745, 0.2739, 0.4416], ["Si", 0.5041, 0.5282, 0.4371], ["Si", 0.7236, 0.7156, 0.4463], ["Si", 0.1303, 0.373, 0.3998], ["Si", 0.3725, 0.1239, 0.3998], ["Si", 0.1216, 0.8717, 0.4018], ["Si", 0.3747, 0.6391, 0.3933], ["Si", 0.6195, 0.3754, 0.4004], ["Si", 0.8716, 0.1281, 0.396], ["Si", 0.6294, 0.8696, 0.4005], ["Si", 0.8613, 0.6213, 0.3958], ["Si", 0.0026, 0.2525, 0.3529], ["Si", 0.2477, 0.997, 0.3544], ["Si", 0.9978, 0.7479, 0.3547], ["Si", 0.2497, 0.5009, 0.3535], ["Si", 0.4976, 0.2481, 0.3545], ["Si", 0.748, 0.9979, 0.3537], ["Si", 0.5057, 0.7569, 0.3512], ["Si", 0.7428, 0.495, 0.3519], ["Si", 0.125, 0.125, 0.3084], ["Si", 0.375, 0.375, 0.3084], ["Si", 0.125, 0.625, 0.3084], ["Si", 0.375, 0.875, 0.3084], ["Si", 0.625, 0.125, 0.3084], ["Si", 0.875, 0.375, 0.3084], ["Si", 0.625, 0.625, 0.3084], ["Si", 0.875, 0.875, 0.3084], ["Si", 0.0, 0.0, 0.2643], ["Si", 0.25, 0.25, 0.2643], ["Si", 0.0, 0.5, 0.2643], ["Si", 0.25, 0.75, 0.2643], ["Si", 0.5, 0.0, 0.2643], ["Si", 0.75, 0.25, 0.2643], ["Si", 0.5, 0.5, 0.2643], ["Si", 0.75, 0.75, 0.2643], ["Si", 0.125, 0.375, 0.2203], ["Si", 0.375, 0.125, 0.2203], ["Si", 0.125, 0.875, 0.2203], ["Si", 0.375, 0.625, 0.2203], ["Si", 0.625, 0.375, 0.2203], ["Si", 0.875, 0.125, 0.2203], ["Si", 0.625, 0.875, 0.2203], ["Si", 0.875, 0.625, 0.2203], ["Si", 0.0, 0.25, 0.1762], ["Si", 0.25, 0.0, 0.1762], ["Si", 0.0, 0.75, 0.1762], ["Si", 0.25, 0.5, 0.1762], ["Si", 0.5, 0.25, 0.1762], ["Si", 0.75, 0.0, 0.1762], ["Si", 0.5, 0.75, 0.1762], ["Si", 0.75, 0.5, 0.1762], ["Si", 0.125, 0.125, 0.1322], ["Si", 0.375, 0.375, 0.1322], ["Si", 0.125, 0.625, 0.1322], ["Si", 0.375, 0.875, 0.1322], ["Si", 0.625, 0.125, 0.1322], ["Si", 0.875, 0.375, 0.1322], ["Si", 0.625, 0.625, 0.1322], ["Si", 0.875, 0.875, 0.1322], ["Si", 0.9946, 0.002, 0.0874], ["Si", 0.2523, 0.2517, 0.0894], ["Si", 0.9981, 0.498, 0.088], ["Si", 0.2554, 0.7511, 0.0876], ["Si", 0.5062, 0.9908, 0.0887], ["Si", 0.7541, 0.2487, 0.0847], ["Si", 0.5002, 0.5001, 0.0847], ["Si", 0.7516, 0.7492, 0.0863], ["Si", 0.1302, 0.3781, 0.045], ["Si", 0.3754, 0.1158, 0.0498], ["Si", 0.1263, 0.8794, 0.047], ["Si", 0.38, 0.6345, 0.0389], ["Si", 0.6299, 0.3744, 0.039], ["Si", 0.8784, 0.1229, 0.0367], ["Si", 0.6298, 0.8742, 0.0393], ["Si", 0.8731, 0.6193, 0.0422], ["Si", 0.0335, 0.2365, 0.9991], ["Si", 0.2322, 0.0225, 0.0033], ["Si", 0.0234, 0.7332, 0.0058], ["Si", 0.2272, 0.5282, 0.0004], ["Si", 0.5175, 0.213, 0.0063], ["Si", 0.7325, 0.0122, 0.9909], ["Si", 0.5259, 0.7384, 0.9911], ["Si", 0.7316, 0.5227, 0.9923], ["O", 0.1497, 0.8205, 0.623], ["Sc", 0.6199, 0.7776, 0.6535], ["Sc", 0.6364, 0.6062, 0.7471], ["Sc", 0.3751, 0.479, 0.7562], ["O", 0.9967, 0.6926, 0.6956], ["O", 0.2976, 0.7369, 0.706], ["O", 0.4286, 0.3027, 0.8813], ["O", 0.7207, 0.6595, 0.6894], ["Sc", 0.6315, 0.2741, 0.7584], ["Sc", 0.038, 0.6559, 0.6333], ["O", 0.8836, 0.373, 0.4564], ["O", 0.794, 0.98, 0.7468], ["O", 0.4505, 0.6666, 0.7777], ["O", 0.0198, 0.5647, 0.4757], ["O", 0.9677, 0.8065, 0.9656], ["Al", 0.5165, 0.4936, 0.6549], ["O", 0.0429, 0.9839, 0.8101], ["O", 0.9942, 0.6839, 0.5587], ["O", 0.1473, 0.1401, 0.9843], ["O", 0.209, 0.5906, 0.6292], ["O", 0.2365, 0.8525, 0.7739], ["O", 0.4333, 0.2461, 0.9636], ["O", 0.7629, 0.9098, 0.6584], ["O", 0.9519, 0.4389, 0.7303], ["Sc", 0.1346, 0.9854, 0.6562], ["O", 0.9432, 0.1743, 0.5541], ["Sc", 0.3565, 0.8925, 0.9086], ["O", 0.8272, 0.3922, 0.863], ["O", 0.5497, 0.5482, 0.861], ["Al", 0.9579, 0.6682, 0.8485], ["O", 0.5127, 0.8926, 0.7463], ["O", 0.2181, 0.99, 0.8731], ["Al", 0.8849, 0.8306, 0.9204], ["O", 0.7462, 0.9663, 0.8383], ["Sc", 0.8797, 0.1015, 0.6987], ["O", 0.7644, 0.2324, 0.8004], ["Al", 0.4629, 0.4174, 0.8446], ["O", 0.6901, 0.1958, 0.895], ["O", 0.6233, 0.8443, 0.5905], ["O", 0.7712, 0.9487, 0.9429], ["O", 0.0208, 0.9333, 0.7085], ["O", 0.3368, 0.5088, 0.8279], ["O", 0.0368, 0.544, 0.8753], ["O", 0.5592, 0.0388, 0.4831], ["O", 0.1812, 0.5047, 0.5378], ["O", 0.768, 0.7335, 0.9], ["Sc", 0.1341, 0.6933, 0.7414], ["Sc", 0.8505, 0.8144, 0.7141], ["O", 0.4029, 0.3918, 0.6364], ["O", 0.9424, 0.982, 0.4853], ["O", 0.9905, 0.3058, 0.9554], ["Sc", 0.8276, 0.4651, 0.6861], ["O", 0.8306, 0.5927, 0.8256], ["O", 0.5018, 0.7938, 0.9422], ["O", 0.9043, 0.5231, 0.629], ["O", 0.9412, 0.1697, 0.8569], ["Al", 0.8442, 0.292, 0.5348], ["Sc", 0.7288, 0.556, 0.8847], ["Al", 0.0265, 0.5408, 0.5302], ["O", 0.7306, 0.6297, 0.57], ["O", 0.498, 0.6439, 0.6299], ["O", 0.3169, 0.7545, 0.8609], ["O", 0.3098, 0.3179, 0.7266], ["Sc", 0.5317, 0.1672, 0.9125], ["Sc", 0.2977, 0.2382, 0.658], ["O", 0.6746, 0.0884, 0.59], ["Sc", 0.5499, 0.04, 0.7039], ["Sc", 0.8687, 0.4293, 0.7943], ["Al", 0.9689, 0.0178, 0.5389], ["Al", 0.3073, 0.5615, 0.5076], ["Al", 0.7932, 0.2368, 0.8581], ["O", 0.7843, 0.7528, 0.4926], ["O", 0.9896, 0.1615, 0.7451], ["O", 0.4745, 0.8894, 0.6607], ["Al", 0.7841, 0.4818, 0.5903], ["O", 0.2593, 0.0788, 0.708], ["O", 0.7222, 0.4427, 0.7465], ["O", 0.2715, 0.0681, 0.62], ["O", 0.2942, 0.9551, 0.9629], ["O", 0.8528, 0.2793, 0.6563], ["O", 0.5631, 0.7913, 0.8407], ["Al", 0.8394, 0.7413, 0.545], ["O", 0.3813, 0.8842, 0.4591], ["O", 0.4326, 0.1273, 0.5569], ["O", 0.4997, 0.523, 0.7098], ["O", 0.914, 0.4355, 0.549], ["O", 0.1139, 0.1219, 0.453], ["O", 0.6069, 0.6221, 0.4606], ["Al", 0.7463, 0.9479, 0.6015], ["Sc", 0.8745, 0.0577, 0.8031], ["Sc", 0.249, 0.153, 0.5516], ["O", 0.2719, 0.4705, 0.9544], ["O", 0.6907, 0.1711, 0.7012], ["O", 0.1937, 0.5244, 0.7547], ["Sc", 0.1946, 0.8204, 0.5561], ["O", 0.4023, 0.483, 0.4724], ["O", 0.9906, 0.0816, 0.6401], ["Sc", 0.1271, 0.0183, 0.7543], ["O", 0.1309, 0.9878, 0.5471], ["O", 0.665, 0.4378, 0.6419], ["O", 0.9883, 0.8084, 0.8753], ["O", 0.4907, 0.1457, 0.7522], ["Sc", 0.9937, 0.3707, 0.8967], ["O", 0.6167, 0.1141, 0.9804], ["O", 0.5077, 0.3778, 0.7913], ["O", 0.7411, 0.2335, 0.4933], ["O", 0.7489, 0.7468, 0.7635], ["O", 0.2233, 0.1554, 0.7906], ["O", 0.7245, 0.329, 0.5732], ["O", 0.254, 0.7148, 0.4939], ["Sc", 0.6399, 0.8804, 0.8912], ["Sc", 0.2821, 0.4591, 0.5924], ["Sc", 0.6547, 0.8778, 0.7918], ["O", 0.1227, 0.631, 0.9881], ["Sc", 0.4459, 0.0106, 0.6091], ["O", 0.497, 0.9998, 0.8928], ["Al", 0.3807, 0.8, 0.7512], ["O", 0.0714, 0.6837, 0.8055], ["O", 0.405, 0.5656, 0.554], ["O", 0.2662, 0.2447, 0.4963], ["Sc", 0.0975, 0.3349, 0.7387], ["Sc", 0.1573, 0.8462, 0.839], ["O", 0.1598, 0.2926, 0.8835], ["O", 0.1205, 0.2895, 0.6727], ["Sc", 0.0129, 0.2554, 0.6223], ["O", 0.0454, 0.3761, 0.8043], ["Al", 0.3333, 0.1732, 0.7503], ["Sc", 0.1529, 0.5118, 0.8243], ["Sc", 0.3248, 0.7412, 0.6426], ["Sc", 0.293, 0.3156, 0.9276], ["Sc", 0.1296, 0.1351, 0.8485], ["Al", 0.4462, 0.6719, 0.8386], ["O", 0.3672, 0.8191, 0.5791], ["O", 0.7759, 0.4887, 0.9436], ["O", 0.4936, 0.1461, 0.6522], ["O", 0.8659, 0.9018, 0.5659], ["Sc", 0.6732, 0.2426, 0.6352], ["O", 0.6227, 0.6248, 0.9845], ["Sc", 0.5962, 0.1463, 0.5299], ["Sc", 0.5288, 0.6939, 0.5661], ["O", 0.1999, 0.2893, 0.5932]]}, "definitions": "The barrier for holes is the channel's valence edge less the insulator's, and that for electrons is the insulator's conduction edge less the channel's. By our own rule, the glass's valence edge passes over one filled level for every 20 anions, which in oxides usually puts it 0.2 to 0.7 eV under the highest, and with nitrogen can put it further. Its conduction edge passes over up to as many empty levels that are spread over fewer than ten atoms.", "run_times": ["r²SCAN and HSE06 on the channel's crystal in our DFT code (8 atoms): 26 s on 16 vCPUs (Intel Xeon).", "melt, quench and vibrations of the glass with PET-MAD, 6 runs (110 atoms): 3,512 to 3,776 s each on 4 vCPUs (AMD EPYC).", "r²SCAN relaxation of the glass in our DFT code, 6 runs (110 atoms): 151 to 468 s each on 16 vCPUs (AMD EPYC).", "levels of the glass in our DFT code, once with HSE06 and twice with dielectric-dependent PBE0, 6 runs (110 atoms): 297 to 659 s each on 16 vCPUs (AMD EPYC, Intel Xeon).", "melt and quench of the insulator on the channel with PET-MAD, 10 runs (229 atoms): 664 to 1,598 s each on 16 vCPUs (AMD EPYC, Intel Xeon).", "r²SCAN relaxation of the stack in our DFT code, 10 runs (229 atoms): 107 to 351 s each on 16 vCPUs (AMD EPYC, Intel Xeon)."]}